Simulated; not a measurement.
{"formula": "Li3Mg5GeSb3", "space_group": "R3m", "property": "relaxed structure and formation energy", "method": {"name": "r²SCAN", "program": "dft", "known_error": "On compounds other than oxides and halides in our tests, it missed measured formation enthalpies by 0.06 eV per atom and volumes by 1.6% on average. Its competing phases and elements may have used any of our builds. Put on one zero, their energies agreed within 0.13 meV per atom in nine of ten, but about one magnetic run in fifty ended in another state."}, "notes": ["A learned potential took the relaxation's first steps, and DFT finished it. No distortion of lower symmetry was looked for, except any that an order of spins or orbitals brings, so the crystal may be unstable against one.", "The values with spin–orbit coupling rest on a further run, with no atom moved. All the others leave it out.", "The hull is built from a list of measured and predicted phases of these elements, in the same method. Most of those were relaxed by a learned potential and then loosely by DFT, which in a few left the potential's cell as it was.", "A label such as Li1 counts that element's sites, in the structure's order.", "Our list of phases has no other structure of this formula, so none was compared.", "With spin–orbit coupling a gap in r²SCAN is usually too narrow, so it needn't be nearer the real one than the gap without."], "caution": "Some of these results are doubtful; see the notes after them.", "values": {"formation_energy_eV_per_atom": -0.599, "energy_above_hull_meV_per_atom": 15, "cohesive_energy_eV_per_atom": 2.67, "band_gap_eV": 1.06, "gap_is_direct": false, "least_direct_gap_eV": 1.59, "density_g_per_cm3": 3.41, "volume_Å3_per_atom": 23.57, "magnetic_order": "none", "formation_energy_with_spin_orbit_eV_per_atom": -0.599, "band_gap_with_spin_orbit_eV": 0.94, "least_direct_gap_with_spin_orbit_eV": 1.47, "dimensions_of_bonding": 3, "is_polar": true, "nearest_neighbours_Å": {"Mg–Ge": 2.71, "Li–Ge": 2.73, "Li–Sb": 2.84, "Mg–Sb": 2.84}, "neighbours": {"Li1": "1 Ge at 2.73 Å, 3 Sb at 2.87 Å and 6 Mg (3 at 3.23 and 3 at 3.34 Å)", "Li2 and Li3": "4 Sb at 2.84 to 2.88 Å and 6 Mg at 3.28 to 3.35 Å", "Mg1": "1 Ge at 2.71 Å, 3 Sb at 2.87 Å, 3 Mg at 3.29 Å and 3 Li at 3.35 Å", "Mg2": "3 Ge at 2.83 Å, 1 Sb at 2.86 Å, 3 Mg at 3.18 Å and 3 Li at 3.23 Å", "Mg3 and Mg5": "4 Sb at 2.84 to 2.89 Å and 6 Li at 3.28 to 3.34 Å", "Mg4": "3 Ge at 2.79 Å, 1 Sb at 2.96 Å and 6 Mg (3 at 3.18 and 3 at 3.29 Å)", "Ge": "7 Mg (1 at 2.71, 3 at 2.79 and 3 at 2.83 Å) and 1 Li at 2.73 Å", "Sb1 and Sb2": "4 Mg at 2.84 to 2.89 Å and 4 Li at 2.85 to 2.88 Å", "Sb3": "3 Li at 2.84 Å and 5 Mg (3 at 2.87, 1 at 2.89 and 1 at 2.96 Å)"}, "lowest_mixture_of_other_formulas": [{"formula": "LiMgSb", "space_group": "F-43m", "share_of_atoms": 0.75, "formation_energy_eV_per_atom": -0.702, "structure_is_from": "the Materials Project"}, {"formula": "Mg2Ge", "space_group": "Fm-3m", "share_of_atoms": 0.25, "formation_energy_eV_per_atom": -0.351, "structure_is_from": "the Materials Project"}], "energy_above_that_mixture_meV_per_atom": 15}, "structure": {"cell": {"a": 4.631, "c": 45.685}, "sites": [["Li", "3a", 0, 0, 0], ["Li", "3a", 0, 0, 0.2479], ["Li", "3a", 0, 0, 0.4966], ["Mg", "3a", 0, 0, 0.1192], ["Mg", "3a", 0, 0, 0.373], ["Mg", "3a", 0, 0, 0.6229], ["Mg", "3a", 0, 0, 0.7439], ["Mg", "3a", 0, 0, 0.8721], ["Ge", "3a", 0, 0, 0.0598], ["Sb", "3a", 0, 0, 0.3103], ["Sb", "3a", 0, 0, 0.5595], ["Sb", "3a", 0, 0, 0.8088]], "relaxed_in": "r²SCAN", "before_relaxation": {"source": "a calculated one, made by putting other elements into a structure from the Materials Project or the Crystallography Open Database and relaxing it with the learned potential PET-OMat", "space_group": "R3m", "cell": {"a": 4.66, "c": 45.709}, "sites": [["Li", "3a", 0, 0, 0], ["Li", "3a", 0, 0, 0.2478], ["Li", "3a", 0, 0, 0.4968], ["Mg", "3a", 0, 0, 0.1194], ["Mg", "3a", 0, 0, 0.3731], ["Mg", "3a", 0, 0, 0.6231], ["Mg", "3a", 0, 0, 0.744], ["Mg", "3a", 0, 0, 0.8723], ["Ge", "3a", 0, 0, 0.0596], ["Sb", "3a", 0, 0, 0.3104], ["Sb", "3a", 0, 0, 0.5597], ["Sb", "3a", 0, 0, 0.8091]]}}, "notes_on_the_results": {"notes": ["The formation energy is relative to bcc Li, hcp Mg, diamond Ge and rhombohedral Sb.", "No moments survive from a start with parallel spins.", "The band gap is indirect, from Γ to the zone-boundary point k = (0, 0.5, 1). The least direct gap lies at Γ. Here k is in the reciprocal axes of the conventional cell.", "Without spin–orbit coupling, a narrow gap in r²SCAN of a compound of Sb, Te, Hg or Tl can be too wide as well as too narrow."]}, "run_times": {"relaxation_and_ground_state": ["The learned potential PET-MAD, first guess at the structure, which DFT may not use (12 atoms): 8 s on 4 vCPUs (AMD EPYC).", "r²SCAN single point, 3 runs (12 atoms): from 10 s (25 k-points) to 25 s (128 k-points) on 4 vCPUs (Intel Xeon), summing to 59 s.", "r²SCAN relaxation (12 atoms, 49 k-points, 4 steps): 24 s on 4 vCPUs (Intel Xeon).", "r²SCAN single point with band energies, 2 runs (12 atoms, 49 k-points): 18 s (bands at 13 k-points) and 28 s (bands at 35 k-points) on 4 vCPUs (Intel Xeon).", "r²SCAN+SOC single point with band energies, 2 runs (12 atoms, 25 k-points): 10 s (bands at 8 k-points) and 18 s (with a search for the band edges over many further k-points) on 16 vCPUs (Intel Xeon).", "Together these used 17 vCPU-minutes."]}}